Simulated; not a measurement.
{"formula": "Ag2Au8Sn", "space_group": "C2/m", "property": "electric field gradients and quadrupole couplings", "method": {"name": "r²SCAN", "program": "dft", "known_error": "These runs use's own PAW data, which differ from the ground state's."}, "notes": ["The gradients are for atoms at rest. Vzz is the tensor's principal value of largest size. A coupling is the size of eQVzz/h, for the isotope's tabulated quadrupole moment Q (Stone, IAEA, INDC(NDS)-0833, 2021). A site's number counts its element's sites in the structure's order.", "Spin–orbit coupling is left out, which can move the gradients at and beside Au and Sn. In our tests it moved some heavy elements' by next to nothing, and Bi's in Bi₂Se₃ by over half."], "caution": "Some of these results are doubtful; see the notes after them.", "structure": {"cell": {"a": 14.995, "b": 4.175, "c": 6.586, "beta": 106.51}, "sites": [["Ag", "4i", 0.2736, 0, 0.3675], ["Au", "4i", 0.0925, 0, 0.4504], ["Au", "4i", 0.1841, 0, 0.9074], ["Au", "4i", 0.3615, 0, 0.8183], ["Au", "4i", 0.4512, 0, 0.2796], ["Sn", "2a", 0, 0, 0]], "relaxed_in": "r²SCAN", "starting_structure": "a calculated one from the Alexandria database"}, "values": {"sites": {"Ag": {"Vzz_1e21_V_per_m2": null}, "Au1": {"Vzz_1e21_V_per_m2": 3.6, "asymmetry": 0.91, "Vzz_axis": "at 23° to its shortest bond (to Sn)", "isotope": "197Au", "quadrupole_coupling_size_MHz": 47.7, "highest_NQR_line_MHz": 26.9}, "Au2": {"Vzz_1e21_V_per_m2": 3.67, "asymmetry": 0.81, "Vzz_axis": "along its bonds to Au and Sn", "isotope": "197Au", "quadrupole_coupling_size_MHz": 48.5, "highest_NQR_line_MHz": 26.8}, "Au3": {"Vzz_1e21_V_per_m2": -7.33, "asymmetry": 0.32, "Vzz_axis": "at 42° to its shortest bond (to Au)", "isotope": "197Au", "quadrupole_coupling_size_MHz": 96.9, "highest_NQR_line_MHz": 49.3}, "Au4": {"Vzz_1e21_V_per_m2": -5.81, "asymmetry": 0.35, "Vzz_axis": "at 26° to its shortest bond (to Au)", "isotope": "197Au", "quadrupole_coupling_size_MHz": 76.8, "highest_NQR_line_MHz": 39.2}, "Sn": {"Vzz_1e21_V_per_m2": -2.37, "asymmetry": 0.43}}}, "ground_state": {"method": "r²SCAN", "program": "dft", "energy_above_hull_meV_per_atom": 35, "magnetic_order": "none"}, "notes_on_the_results": {"notes": ["In 10²¹ V/m², Vzz comes out as −0.21 (asymmetry 0.70) at Ag. That isn't given as a value, since it changes much with the k-points.", "At Au1, a coarser mesh of k-points changes the gradient by 12%.", "At Au2, a coarser mesh of k-points changes the gradient by 8%.", "At Au3, a coarser mesh of k-points changes the gradient by 6%.", "By Löwdin's projections in the DFT code, Au2's d orbitals hold 9.77 electrons, and dxy + dx²−y² − (dxz + dyz)/2 − dz² is +0.02, with z along the axis of Vzz; Au3's d orbitals hold 9.76 electrons, and dxy + dx²−y² − (dxz + dyz)/2 − dz² is −0.02, with z along the axis of Vzz; Au4's d orbitals hold 9.76 electrons, and dxy + dx²−y² − (dxz + dyz)/2 − dz² is −0.01, with z along the axis of Vzz. These counts move charge from anions to cations, so they compare only between sites with like neighbours, and to about 0.03 electron. A positive imbalance makes Vzz more positive, but uneven p orbitals, which aren't counted, often outweigh it.", "The gradient at Au1, Au2, Au3 and Au4 is less sure than the known error says. Those of linear gold(I) were 11 to 38% too small, and those of square-planar gold(III) up to 1.9 mm/s off, most of all where the measured one is near zero.", "At Sn, a coarser mesh of k-points may change the gradient by up to a quarter, or by 0.04 × 10²¹ V/m² where it is small.", "Where the asymmetry is near 1, Vzz's sign and axis say little."]}, "run_times": {"this_property": ["r²SCAN single point with electric field gradients (11 atoms, 1,024 k-points): 90 s on 16 vCPUs (Intel Xeon).", "r²SCAN single point with electric field gradients on a coarser k-mesh as a check (11 atoms, 450 k-points): 53 s on 4 vCPUs (Intel Xeon).", "r²SCAN single point (11 atoms, 450 k-points): 26 s on 16 vCPUs (AMD EPYC).", "Together these used 34 vCPU-minutes."]}}